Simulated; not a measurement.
{"formula": "ZnInGaO4", "space_group": "R3m", "property": "a dopant's or impurity's charge states, levels and formation energy", "of": {"defect": "interstitial Mn"}, "series": ["Guests between the atoms in ZnInGaO4 (R3m)", "Mn between the atoms in different crystals"], "results": {"r²SCAN": {"method": {"name": "r²SCAN supercell at one k-point, searched from several starting structures in PBEsol, corrected for its size, and set against HSE06's band edges, with the energies of the states that are stable or nearly so from a larger supercell of 175 atoms", "program": "VASP 6.6.1 for the supercells and the alignment of the band edges, and our DFT code for the host's permittivities, gap in HSE06 and competing phases, with our own scripts for the search, the relaxations and the size correction", "known_error": "As it's run here, against 10 measured levels of interstitials (all in Si or Ge), this method was 0.08 eV off on average, or 7% of the gap (18% at worst), where guessing mid-gap is 27% off. Any that it didn't find in the gap (2) count as at its edge. That passed our mark. The tests of the method as it's run here weren't blind: the calculation, and our rules for which values count, were refined after results on those cases had been seen, though nothing was fitted to them. Formation energies were checked only for 8 interstitial 3d metals in Si, and were 0.43 eV (16%) from measured ones on average, and mostly too low.", "formation_energies": "They are VASP's, all lowered by 0.23 eV, which is our DFT code's difference from it on single points at a charge of +3, each with its own elements. That is because VASP's PAW files here are lighter. At a charge of +5 the shifted energy still lies about 0.24 eV above our DFT code's."}, "values": {"host_band_gap_in_HSE06_eV": 3.03, "stable_charges": [4, 3, 2, 1], "further_charges_may_be_stable": true, "transition_levels": [{"charges": "+4/+3", "above_valence_band_eV": 0.56, "below_conduction_band_eV": 2.46}, {"charges": "+3/+2", "above_valence_band_eV": 1.76, "below_conduction_band_eV": 1.27}, {"charges": "+2/+1", "above_valence_band_eV": null, "below_conduction_band_eV": null}], "formation_energy_with_fermi_level_at_valence_band_top_eV": {"+4": -5.53, "+3": -4.96, "+2": -3.2, "+1": null}, "formation_energy_with_fermi_level_in_mid_gap_eV": -0.42, "growth_for_these_energies": {"favours_the_defect": "most", "chemical_potentials_from_elements_at_0_K_eV": {"Mn": -0.93}, "in_equilibrium_with": ["the phases into which the crystal would decompose, in its place", "solid InO from Alexandria", "solid In₂O₃ from the Materials Project", "solid Mn₃O₄"]}, "unpaired_electrons": {"+4": 3, "+3": 4, "+2": 5}, "capture_of_a_carrier": {"charge_before": 2, "captures": "hole", "zero_phonon_line_eV": 1.76, "relaxation_energy_eV": null, "mean_phonon_energy_meV": null, "huang_rhys_factor": null, "classical_barrier_to_nonradiative_capture_eV": null, "emission_peak_if_radiative_eV": null, "emission_width_at_300_K_eV": null}}, "bader_charges": {"method": "Bader's partition of r²SCAN's density in our DFT code, on VASP's structures and spins, in units of e. They are usually much smaller than formal charges.", "by_the_cell's_charge": {"+5": {"guest": 2.01, "nearest_neighbours": [{"element": "O", "count": 5, "mean_charge": -1.1, "in_the_perfect_crystal": -1.31}]}, "+4": {"guest": 1.92, "nearest_neighbours": [{"element": "O", "count": 5, "mean_charge": -1.19, "in_the_perfect_crystal": -1.31}]}, "+3": {"guest": 1.74, "nearest_neighbours": [{"element": "O", "count": 5, "mean_charge": -1.27, "in_the_perfect_crystal": -1.31}]}, "+2": {"guest": 1.41, "nearest_neighbours": [{"element": "Zn", "count": 3, "mean_charge": 1.29, "in_the_perfect_crystal": 1.32}, {"element": "O", "count": 6, "mean_charge": -1.31, "in_the_perfect_crystal": -1.3}]}}}, "second_code": {"method": "Our DFT code repeated the stable states in r²SCAN as single points on VASP's structures and spins, with its own PAW files and its own energies of the elements. It then searched each for a lower electronic state, with the spin free and the atoms held. The structures, the band edges, any change in a larger supercell and any hydrogen-like estimate are taken from the first calculation, so those aren't checked.", "levels_above_valence_band": {"(+4/+3)": {"VASP_eV": 0.56, "dft_eV": 0.67, "difference_as_percent_of_the_gap": 3.4}, "(+3/+2)": {"VASP_eV": 1.76, "dft_eV": 1.87, "difference_as_percent_of_the_gap": 3.7}}, "formation_energy_from_the_elements_in_mid_gap": {"dft_eV": -1.35, "difference_as_percent": -21.1}, "search_by_charge": {"+5": "It found no state more than 0.05 eV lower.", "+4": "It found no state more than 0.05 eV lower.", "+3": "It found no state more than 0.05 eV lower.", "+2": "It found no state more than 0.05 eV lower."}}}, "HSE06": {"method": {"name": "HSE06 supercell at one k-point, with the atoms relaxed from where r²SCAN left them after a search in PBEsol, and corrected for its size, with r²SCAN's changes of energy in a larger supercell of 175 atoms", "program": "Our DFT code, after the semilocal runs in VASP 6.6.1, with our own scripts for the search, the relaxations and the size correction", "known_error": "As it's run here, against 9 measured levels of interstitials (all in Si or Ge), this method was 0.13 eV off on average, or 12% of the gap (28% at worst), where guessing mid-gap is 26% off. Any that it didn't find in the gap (2) count as at its edge. That missed our pass mark, since it lacked over a fifth of the levels. It gave no value for 1 more. The tests of the method as it's run here weren't blind: the calculation, and our rules for which values count, were refined after results on those cases had been seen, though nothing was fitted to them."}, "values": {"host_band_gap_eV": 3.06, "stable_charges": null, "transition_levels": [{"charges": "+4/+3", "above_valence_band_eV": 0.11, "below_conduction_band_eV": 2.94}, {"charges": "+3/+2", "above_valence_band_eV": 1.49, "below_conduction_band_eV": 1.57}, {"charges": "+2/+1", "above_valence_band_eV": null, "below_conduction_band_eV": null}, {"charges": "+1/0", "above_valence_band_eV": null, "below_conduction_band_eV": null}], "capture_of_a_carrier": {"charge_before": 3, "captures": "electron", "zero_phonon_line_eV": 1.57, "relaxation_energy_eV": 1.43, "mean_phonon_energy_meV": null, "huang_rhys_factor": null, "classical_barrier_to_nonradiative_capture_eV": null, "emission_peak_if_radiative_eV": null, "emission_width_at_300_K_eV": null}}}, "DD-RSH-CAM": {"method": {"name": "DD-RSH-CAM supercell at one k-point, with the atoms relaxed from where r²SCAN left them after a search in PBEsol, and corrected for its size, with r²SCAN's changes of energy in a larger supercell of 175 atoms", "program": "Our DFT code, after the semilocal runs in VASP 6.6.1, with our own scripts for the search, the relaxations and the size correction", "known_error": "As it's run here, against 9 measured levels of interstitials (all in Si or Ge), this method was 0.23 eV off on average, or 20% of the gap (54% at worst), and mostly too high, where guessing mid-gap is 26% off. Any that it didn't find in the gap (2) count as at its edge. That missed our pass mark, since it lacked over a fifth of the levels. It gave no value for 1 more. The tests of the method as it's run here weren't blind: the calculation, and our rules for which values count, were refined after results on those cases had been seen, though nothing was fitted to them."}, "values": {"host_band_gap_eV": 4.49, "stable_charges": null, "transition_levels": [{"charges": "+4/+3", "above_valence_band_eV": 0.32, "below_conduction_band_eV": 4.17}, {"charges": "+3/+2", "above_valence_band_eV": 2.1, "below_conduction_band_eV": 2.39}, {"charges": "+2/+1", "above_valence_band_eV": null, "below_conduction_band_eV": null}, {"charges": "+1/0", "above_valence_band_eV": null, "below_conduction_band_eV": null}], "capture_of_a_carrier": {"charge_before": 3, "captures": "electron", "zero_phonon_line_eV": 2.39, "relaxation_energy_eV": 1.63, "mean_phonon_energy_meV": null, "huang_rhys_factor": null, "classical_barrier_to_nonradiative_capture_eV": null, "emission_peak_if_radiative_eV": null, "emission_width_at_300_K_eV": null}}}}, "formation_energy_from_the_elements_in_mid_gap": {"about": "The guest comes from its element at 0 K, and any atom that it replaces returns to its own, so no compound limits their chemical potentials. The Fermi level is in the middle of HSE06's gap, and each method has its own lowest charge there. The elements have r²SCAN's structures and magnetic orders in each method, but for weak moments and moves worth under 0.05 eV, and any change that r²SCAN found in a larger supercell is added in each. Unless it's noted otherwise, the r²SCAN and rev-vdW-DF2 values are VASP's, shifted by our DFT code's difference from it on single points in r²SCAN. The HSE06 value comes from the same code and supercells as its levels, with no dispersion forces. The rev-vdW-DF2 value comes from single points in VASP on r²SCAN's structures and spins, at each charge within 0.5 eV of the lowest in r²SCAN. HSE06's and rev-vdW-DF2's formation energies haven't been checked against measurements. The shift of VASP's values is 0.23 eV downwards.", "r²SCAN": {"program": "VASP, shifted towards our DFT code", "charge": 3, "energy_eV": -1.35}, "HSE06": {"no_value": "It isn't settled in this method."}, "rev-vdW-DF2": {"program": "VASP, shifted towards our DFT code", "charge": 3, "energy_eV": -0.69}, "agreement": {"on_the_sign": "they agree", "spread_eV": 0.66, "spread_as_percent_of_the_mean_size": 65}}, "explaining_quantities": {"about": "These are for the first supercell, and the charges that came out stable, except those whose energy is only an estimate. Each functional relaxes from the last one's structure, and stops once it's predicted to gain under 8 meV more (16 in r²SCAN, after its first step), so distances may be a few hundredths of an Å off its own minimum, or still the last one's. One k-point can split bonds that should be equal, by as much as 6% for a soft centre in a narrow gap, and so a splitting of that size doesn't show a real distortion. A guest's move off its site may be false too. Orbitals are Kohn–Sham ones at the supercell's one k-point, which misses the band edges, and count from that functional's own valence-band top with no correction for the cell's charge, so they aren't transition levels. The nearest atoms needn't all be bonded.", "host_band_edges_on_r²SCAN's_structure_with_the_mean_potentials_aligned": {"r²SCAN": {"valence_band_top_eV": 0.0, "conduction_band_bottom_eV": 1.76}, "HSE06": {"valence_band_top_eV": -0.96, "conduction_band_bottom_eV": 2.07}}, "host_static_permittivity_in_r²SCAN_principal_values": [9.4, 9.4, 13.0], "r²SCAN": {"moments_and_shares": "within VASP's atomic spheres", "by_charge": {"+5": {"is_settled": false, "nearest_atoms_Å": {"O": [1.7, 1.74, 1.74, 1.86, 2.07]}, "largest_move_of_a_host_atom_Å": 2.44, "the_cell's_moment_μB": 2, "moment_on_the_guest_μB": 1.94, "highest_filled_orbital": {"eV": -0.35, "percent_on_the_guest": 0}, "lowest_empty_orbital": {"eV": 0.9, "percent_on_the_guest": 55}}, "+4": {"nearest_atoms_Å": {"O": [1.78, 1.85, 1.86, 1.92, 2.01]}, "largest_move_of_a_host_atom_Å": 2.28, "the_cell's_moment_μB": 3, "moment_on_the_guest_μB": 2.78, "highest_filled_orbital": {"eV": 0.04, "percent_on_the_guest": 38}, "lowest_empty_orbital": {"eV": 1.02, "percent_on_the_guest": 59}}, "+3": {"nearest_atoms_Å": {"O": [1.85, 1.93, 1.96, 2.01, 2.1]}, "largest_move_of_a_host_atom_Å": 2.23, "the_cell's_moment_μB": 4, "moment_on_the_guest_μB": 3.63, "highest_filled_orbital": {"eV": 0.43, "percent_on_the_guest": 52}, "lowest_empty_orbital": {"eV": 2.03, "percent_on_the_guest": 61}}, "+2": {"nearest_atoms_Å": {"O": [2.08, 2.08, 2.09, 2.3, 2.37, 2.37], "Zn": [2.43, 2.43, 2.44]}, "largest_move_of_a_host_atom_Å": 0.32, "the_cell's_moment_μB": 5, "moment_on_the_guest_μB": 4.42, "highest_filled_orbital": {"eV": 0.91, "percent_on_the_guest": 62}, "lowest_empty_orbital": {"eV": 2.56, "percent_on_the_guest": 2}}}}, "HSE06": {"moments_and_shares": "Hirshfeld's and Voronoi's, in our DFT code", "by_charge": {"+4": {"is_settled": false, "nearest_atoms_Å": {"O": [1.77, 1.82, 1.84, 1.9, 2.0]}, "largest_move_of_a_host_atom_Å": 2.29, "the_cell's_moment_μB": 3, "moment_on_the_guest_μB": 2.78, "highest_filled_orbital": {"eV": -0.06, "percent_on_the_guest": 23}, "lowest_empty_orbital": {"eV": 2.5, "percent_on_the_guest": 54}}, "+3": {"is_settled": false, "nearest_atoms_Å": {"O": [1.84, 1.93, 1.95, 1.99, 2.09]}, "largest_move_of_a_host_atom_Å": 2.23, "the_cell's_moment_μB": 4, "moment_on_the_guest_μB": 3.62, "highest_filled_orbital": {"eV": 0.18, "percent_on_the_guest": 32}, "lowest_empty_orbital": {"eV": 3.68, "percent_on_the_guest": 42}}, "+2": {"is_settled": false, "nearest_atoms_Å": {"O": [2.08, 2.08, 2.08, 2.32, 2.37, 2.37], "Zn": [2.44, 2.44, 2.45]}, "largest_move_of_a_host_atom_Å": 0.31, "the_cell's_moment_μB": 5, "moment_on_the_guest_μB": 4.41, "highest_filled_orbital": {"eV": 0.73, "percent_on_the_guest": 46}, "lowest_empty_orbital": {"eV": 3.87, "percent_on_the_guest": 2}}}}, "DD-RSH-CAM": {"moments_and_shares": "Hirshfeld's and Voronoi's, in our DFT code", "by_charge": {"+4": {"is_settled": false, "nearest_atoms_Å": {"O": [1.79, 1.81, 1.83, 1.89, 1.99]}, "largest_move_of_a_host_atom_Å": 2.3, "the_cell's_moment_μB": 3, "moment_on_the_guest_μB": 3.06, "highest_filled_orbital": {"eV": -0.19, "percent_on_the_guest": 0}, "lowest_empty_orbital": {"eV": 3.88, "percent_on_the_guest": 50}}, "+3": {"is_settled": false, "nearest_atoms_Å": {"O": [1.85, 1.94, 1.94, 1.98, 2.06]}, "largest_move_of_a_host_atom_Å": 2.25, "the_cell's_moment_μB": 4, "moment_on_the_guest_μB": 3.74, "highest_filled_orbital": {"eV": -0.08, "percent_on_the_guest": 11}, "lowest_empty_orbital": {"eV": 5.29, "percent_on_the_guest": 3}}, "+2": {"is_settled": false, "nearest_atoms_Å": {"O": [2.08, 2.08, 2.08, 2.32, 2.37, 2.37], "Zn": [2.44, 2.44, 2.45]}, "largest_move_of_a_host_atom_Å": 0.32, "the_cell's_moment_μB": 5, "moment_on_the_guest_μB": 4.51, "highest_filled_orbital": {"eV": 0.42, "percent_on_the_guest": 29}, "lowest_empty_orbital": {"eV": 5.35, "percent_on_the_guest": 2}}}}}, "structure": {"host": {"relaxed_in": "r²SCAN", "relaxed_by": "our DFT code", "cell": {"a": 3.311, "c": 25.765}, "sites": [["Zn", "3a", 0, 0, 0], ["In", "3a", 0, 0, 0.2157], ["Ga", "3a", 0, 0, 0.4317], ["O", "3a", 0, 0, 0.0977], ["O", "3a", 0, 0, 0.3553], ["O", "3a", 0, 0, 0.5074], ["O", "3a", 0, 0, 0.9235]], "starting_structure": "a calculated one from the Materials Project"}, "defect_in_r²SCAN": {"supercell_vectors_Å": [[-4.966, -8.601, 0.0], [4.966, -8.601, 0.0], [-1.655, -4.779, 8.588]], "the_16_nearest_atoms_from_the_guest_by_charge_Å": {"+5, not settled": [["O", 1.46, -0.85, 0.15], ["O", -0.04, 1.73, 0.22], ["O", -1.52, -0.82, 0.22], ["O", -0.21, 0.12, -1.85], ["O", -0.02, 0.01, 2.07], ["Zn", -1.93, 1.11, -1.32], ["Ga", -0.04, 1.95, 2.4], ["Ga", -1.72, -0.94, 2.4], ["Ga", 1.61, -0.93, 2.53], ["Zn", 3.25, 0.07, -0.26], ["Zn", 1.56, -2.85, -0.26], ["Zn", -1.69, -2.94, -0.2], ["Zn", 1.71, 2.93, -0.21], ["Zn", -1.76, 3.19, -0.11], ["Zn", -3.65, -0.08, -0.11], ["O", -3.26, 1.87, 0.2]], "+4": [["O", 1.55, -0.85, 0.22], ["O", -0.22, 1.82, 0.18], ["O", -1.71, -0.7, 0.18], ["O", -0.16, 0.1, -1.91], ["O", -0.07, 0.05, 2.01], ["Zn", -1.87, 1.1, -1.33], ["Ga", 1.6, -0.89, 2.39], ["Ga", -1.8, -0.86, 2.3], ["Ga", -0.13, 2.01, 2.3], ["Zn", 1.52, -2.81, -0.3], ["Zn", 3.22, 0.13, -0.32], ["Zn", -1.77, -2.81, -0.28], ["Zn", 1.57, 2.96, -0.28], ["Zn", -3.68, 0.01, -0.15], ["Zn", -1.83, 3.21, -0.14], ["O", -0.11, -3.73, 0.26]], "+3": [["O", 1.67, -0.73, 0.3], ["O", -1.8, -0.68, 0.23], ["O", -0.17, 0.19, -1.94], ["O", -0.07, 0.15, 2.0], ["O", -0.18, 2.08, 0.23], ["Zn", -1.79, 1.26, -1.25], ["Ga", 1.64, -0.76, 2.35], ["Ga", -1.8, -0.74, 2.29], ["Zn", 1.55, -2.65, -0.26], ["Ga", -0.11, 2.14, 2.25], ["Zn", -1.76, -2.69, -0.28], ["Zn", 3.25, 0.28, -0.29], ["Zn", 1.56, 3.06, -0.26], ["O", -0.09, -3.58, 0.29], ["Zn", -3.63, 0.14, -0.13], ["In", 1.6, -0.75, -3.28]], "+2": [["O", 0.02, 1.84, -0.96], ["O", -1.59, -0.94, -0.97], ["O", 1.61, -0.93, -0.96], ["O", -1.56, 0.9, 1.43], ["O", 1.62, 0.92, 1.46], ["O", 0.02, -1.87, 1.46], ["Zn", -1.85, -1.1, 1.12], ["Zn", 0.03, 2.16, 1.13], ["Zn", 1.89, -1.09, 1.1], ["In", -1.68, 0.97, -2.22], ["In", 0.02, -1.98, -2.22], ["In", 1.72, 0.98, -2.22], ["O", 0.03, -0.02, -3.14], ["O", 0.02, 1.93, 3.39], ["O", -1.66, -0.98, 3.38], ["Zn", -3.28, 1.89, 0.94]]}}}, "notes": {"on all the methods": ["Charges from +5 to +1 were calculated, in a supercell of 63 atoms whose images lie 9.9 Å apart. There, at one mean-value k-point, away from Γ, VASP relaxed 148 defect structures with PBEsol, and then, with r²SCAN, the best at each charge that the defect held. A relaxation stops, often at its first step in the second functional, once it is predicted to gain under 4 meV more in the first or 8 meV in the second (16 after its first step), and that gain is counted. One that runs out of steps may have up to 50 meV left. The size correction (after Kumagai and Oba) uses a static permittivity of 9.4 to 13.0 by axis. Of the structures in PBEsol, 84 began from random places, at charges of +5, +4, +3 and +2, and seven of these came to no usable end. An earlier best structure at each such charge was also relaxed further in PBEsol, towards a tolerance of 0.2 meV. Where PBEsol left other forms near the best there, the lowest few were relaxed in r²SCAN too. Last, three in PBEsol began from the best structure of a nearby charge. That stage, with its finds carried to nearby charges, lowered the first supercell's own state by 3.18 eV at +5, 0.28 eV at +4 and 0.52 eV at +3. Since the first supercell's size can decide between close structures, one more of them, at a charge of +2, was relaxed in r²SCAN in a larger one too. No clearly lower state came of that.", "Only its likeliest places and some random ones were calculated, so a lower one may have been missed.", "A guest that takes a host atom's site, and leaves that atom between the others, can count as this defect too, but the search often misses such forms. The values aren't compared with those of the two as separate defects, which may cost less.", "Only the nearest neighbours are listed, so longer bonds may be left out.", "Every value leaves out spin–orbit coupling, which in r²SCAN narrows the host's gap by 0.02 eV (1%).", "The host was relaxed with its symmetry kept. On a coarser k-mesh that both codes took, VASP's gap with the supercell's PAW files differs from our DFT code's in HSE06 by −0.051 eV (−1.7%), and in DD-RSH-CAM by −0.065 eV (−1.5%). The conduction-band bottom is set by our DFT code's gap, so depths below it from VASP's cells would change by as much against VASP's own.", "DD-RSH-CAM's share of exact exchange comes from the electronic permittivity in r²SCAN, and wasn't made self-consistent. Fitted to the screening in the random-phase approximation on r²SCAN's bands, its inverse range is 1.45 Å⁻¹.", "The search can still miss a lower structure. In 91 settled defects of a random sample, twelve further random starting structures at each charge that they held lowered the least energy at some Fermi level by over 0.1 eV in 11, in r²SCAN's first supercell. The median of those falls was 0.4 eV (17% of the gap), and the largest 1.9 eV. Counting unstable charges too, 27 of 424 states fell by over 0.1 eV. This record's search had one more round than was tested there, and how often that still misses a structure wasn't measured.", "At a charge of +4, the search's last stage replaced its earlier state, for a gain of under 0.5 eV. That earlier state could still be the lower in a larger supercell or a hybrid.", "To scale any error here, 0.1 eV is 3.3% of this crystal's gap in HSE06. The tests and other runs of ours that the methods' notes cite mostly used earlier builds of the programs."], "on r²SCAN": ["Aligned by the mean electrostatic potential, HSE06's valence-band top lies 0.96 eV below r²SCAN's, and its conduction-band bottom 0.32 eV above r²SCAN's, whose gap is 1.76 eV with the supercell's settings. Unless it is said below, a deep level stays put while those edges move, so its depth changes by that edge's shift.", "With r²SCAN, VASP also relaxed the states that are stable or nearly so in a larger supercell, of 175 atoms whose images lie 12.8 Å apart, and corrected them likewise. That changed their energies by −0.19 eV at +4, −0.09 eV at +3 and −0.19 eV at +2. One more state was run in that cell, but at a charge of +5, not every run there finished and came to rest, so its energy is less sure. The results include those changes, while the structures and the relaxation that follows a capture are the first cell's. Any other charge takes the change of the nearest one that was repeated. Counting from the valence-band top, the first cell alone gave (+5/+4) at 0.03 eV; (+4/+3) at 0.45 eV; (+3/+2) at 1.86 eV; (+2/+1) not settled; (+1/0) not settled. Not all of that is settled. A still larger cell might move (+4/+3) and (+3/+2) by up to as much again, either way.", "The level (+2/+1) isn't given: a further electron may well be held like the one before it, but this method can't show how deeply. It isn't known whether the defect can turn negative.", "At a charge of +3, with four unpaired electrons and 93% of the atoms' spin on one Mn, it has 5 O at 1.85 to 2.10 Å, and one Zn atom has moved 2.2 Å away from it. At a charge of +2, with five unpaired electrons and 92% of the atoms' spin on one Mn, it has 6 O at 2.08 to 2.37 Å and 3 Zn at 2.44 Å. At a charge of +4, with three unpaired electrons and 93% of the atoms' spin on one Mn, it has 5 O at 1.78 to 2.01 Å, and one Zn atom has moved 2.3 Å away from it. At a charge of +5, with two unpaired electrons and 91% of the atoms' spin on one Mn, it has 5 O at 1.70 to 2.07 Å, and one Zn atom has moved 2.4 Å away from it.", "These energies put the crystal 22 meV per atom above its competing phases of other formulas, which is within the functional's error, so it is taken as level with them, which narrows the chemical potentials' range or fixes them. From its element at 0 K, whatever else that would form, it costs 0.93 eV less.", "At a charge of +2 the defect can capture a hole from the valence-band top, which frees 1.76 eV. The atoms then rearrange, by 24.3 amu^½ Å in mass-weighted distance. An atom moves by 1.5 Å or more, even to the nearest copy of the final structure. Any error in HSE06's gap passes into these energies. With the atoms held, the captured hole's level lies near its band as the supercell's own run has that, which needn't be at the edge from which these energies count. So it may be mixed with that band's states, which would weaken the forces, and the relaxation energy, the phonons' energy, the Huang–Rhys factor, the barrier and any emission aren't settled. One pair of parabolas doesn't describe so long a move, so the phonons' energy, the Huang–Rhys factor and the barrier can't be trusted. This isn't the light of a transition within Mn's own d or f shells, which wasn't calculated. The hole is taken from its band's edge, though by this method it first traps itself in this crystal, by perhaps 0.25 eV, which would lower the zero-phonon line by as much. In our tests of an earlier version of this method in GaN, emission peaks were 0.15 to 0.9 eV too low, or 4 to 26% of its gap. The guest has a host atom's site at a charge of +3 but not at +2, so the zero-phonon line and any relaxation energy include that rearrangement, which a capture may not bring about.", "Where Mn has a partly filled d or f shell, its levels are less sure, since r²SCAN misplaces such a shell. At a charge of +5 the correction for the cell's size is 5.3 eV. It takes the charge as a point, and hasn't been tested here at so high a charge, so what rests on that state is less sure than usual.", "These further numbers aren't settled. A state at a charge of +1 isn't counted, since some of the charge is in a band. If it is counted, then by r²SCAN's own states, at +5, +4, +3, +2 and +1, (+2/+1) lies 1.60 eV inside the conduction band. A carrier in a wide orbital is counted from its band edge there, and moves with it from r²SCAN to HSE06. The energy of so spread an electron depends on the cell. At its one k-point, the perfect crystal's lowest empty level lies 0.97 eV above the conduction-band bottom.", "At a charge of +5, but for the move of the valence-band top to HSE06's, holes are bound hardly more deeply than in the perfect crystal, if at all, and may lie on the host. So that charge isn't counted. Whether a charge more positive than +4 is stable isn't known, since that turns on an energy that this method can't give. Whether a charge more negative than +1 is stable isn't known, since that turns on an energy that this method can't give.", "These numbers aren't settled, and are only for information. With the Fermi level at the valence-band top, the formation energy came out at −5.56 eV at a charge of +5, −0.29 eV or less at +1 and 2.71 eV or less at 0. A bound isn't a run's energy, but that of the next charge with a weakly bound carrier added. Counted from the valence-band top, the runs put the level (+5/+4) at 0.04 eV.", "O₂ is taken as no richer than at 1000 K and 1 bar, and all else is at 0 K. With the Fermi level less than 1.66 eV above the valence-band top its energy is below zero, so it would form until it had pushed the Fermi level back.", "The size correction reaches 3.6 eV in the first supercell, so the energy at a charge of +4 and +3 is less sure. The level (+4/+3) lies inside r²SCAN's own valence band, and would leave the gap if it moved with that edge to HSE06's. HSE06 often makes so wide a gap too narrow, by a few tenths of an eV or, in the widest, by over 2 eV, so levels may lie further from one edge or both than is given, and one just inside the true gap may be missed. The edges' error also passes into the formation energies of charged states, and of those with a shallow or localised carrier.", "The chemical potentials rest on energies at 0 K in r²SCAN, by our DFT code, of the elements, the host and any competing phases, each relaxed within its symmetry and searched for lower magnetic states in small cells. Those phases were picked from lists of known and predicted crystals by earlier calculations and learned potentials' estimates, so one may have been missed. Unmeasured cells that seem to be only the host with a little of the guest weren't counted.", "The potentials depend on a compound of which our lists have no measured structure. If it isn't really so stable, the defect would usually cost less.", "At a charge of +5, +4 and +3 it has in effect taken one Zn's site in the first supercell, so the atom without a site is the host's."], "on HSE06": ["Our DFT code then relaxed the perfect cell and five of the defect's structures in HSE06, on the same lattice. The perfect cell's atoms moved by up to 0.01 Å, which gained 0.02 eV, and the defect's structures were given the same moves beforehand. The valence-band top and the gap of 3.06 eV are HSE06's by our DFT code for the crystal's own cell, whose atoms were relaxed likewise, but on a k-mesh and with its symmetry kept. That widened the gap by 0.03 eV.", "The study in r²SCAN has these doubts. At a charge of +5, but for the move of the valence-band top to HSE06's, holes are bound hardly more deeply than in the perfect crystal, if at all, and may lie on the host. So that charge isn't counted. Whether a charge more positive than +4 is stable isn't known, since that turns on an energy that this method can't give. Whether a charge more negative than +1 is stable isn't known, since that turns on an energy that this method can't give. The hybrid started only from its structures, so a level beside a charge of +5 isn't settled here either.", "At each structure's end our DFT code searched for a lower electronic state, with the net spin free. The atoms were held in that search, so it can miss a state that is lower only once they have moved. For the states that count it found none more than 0.03 eV lower.", "With r²SCAN, VASP also relaxed the states that are stable or nearly so in a larger supercell, of 175 atoms whose images lie 12.8 Å apart, and corrected them likewise. That changed their energies by −0.19 eV at +4, −0.09 eV at +3 and −0.19 eV at +2. One more state was run in that cell, but at a charge of +5, not every run there finished and came to rest, so its energy is less sure. HSE06 wasn't run in that cell, and its energies at those charges are given the same changes. A still larger cell might move a level by up to as much again, either way. Any other charge takes the change of the nearest one that was repeated.", "As the Fermi level rises through the gap, the defect's charge seems to go from +4 to +3, then +2, then +1, then 0. (+4/+3) lies 0.11 eV above the valence-band top and 2.94 eV below the conduction-band bottom. (+3/+2) lies 1.49 eV above the valence-band top and 1.57 eV below the conduction-band bottom. (+2/+1) isn't settled: at a charge of +1, a further electron may well be held like the one before it, but this method can't show by how much. (+1/0) isn't settled: at a charge of +1, a further electron may well be held like the one before it, but this method can't show by how much. It isn't known whether the defect can turn negative.", "Counting from the valence-band top, the study from r²SCAN's energies, in HSE06's gap of 3.03 eV on r²SCAN's structure, has (+5/+4) at 0.03 eV; (+4/+3) at 0.56 eV; (+3/+2) at 1.76 eV; (+2/+1) not settled; (+1/0) not settled. Not all of that study's levels are settled.", "At a charge of +3, with four unpaired electrons and 90% of the atoms' spin on one Mn, it has 5 O at 1.84 to 2.09 Å, and one Zn atom has moved 2.2 Å away from it. At a charge of +4, with three unpaired electrons and 91% of the atoms' spin on one Mn, it has 5 O at 1.77 to 2.00 Å, and one Zn atom has moved 2.3 Å away from it. At a charge of +2, with five unpaired electrons and 88% of the atoms' spin on one Mn, it has 6 O at 2.08 to 2.37 Å and 3 Zn at 2.44 Å.", "In HSE06 some of the charge is in a band at a charge of +1, so that state is left out.", "The defect's own relaxation in HSE06 gained 0.11 eV at +5, 0.06 eV at +4, 0.05 eV at +3 and 0.03 eV at +2.", "At a charge of +3 the defect can capture an electron from the conduction-band bottom, which frees 1.57 eV. The atoms then rearrange, by 24.5 amu^½ Å in mass-weighted distance, and give 1.43 eV to phonons, so the emission peaks at 0.14 eV. Of that relaxation, 0.17 eV is the correction for the cell's size, mostly for the ions' polarisation beyond it. The motion and its forces are only those within the cell. An atom moves by 1.5 Å or more, even to the nearest copy of the final structure. Any error in HSE06's gap passes into these energies. With the atoms held, the captured electron's level lies near its band as the supercell's own run has that, which needn't be at the edge from which these energies count. So it may be mixed with that band's states, which would weaken the forces, and the phonons' energy, the Huang–Rhys factor and any emission's width aren't settled. One pair of parabolas doesn't describe so long a move, so the phonons' energy, the Huang–Rhys factor and the barrier can't be trusted. This isn't the light of a transition within Mn's own d or f shells, which wasn't calculated. By these energies so much of what the capture frees goes to phonons that it would hardly give light, so its peak is only for information. This hybrid's light, as it's calculated here, wasn't checked against measurement. The guest has a host atom's site at a charge of +3 but not at +2, so the zero-phonon line and any relaxation energy include that rearrangement, which a capture may not bring about.", "Where Mn has a partly filled d or f shell, its levels are less sure, since its starting structures and spins come from semilocal functionals, and a hybrid too can misplace such a shell. That near the valence-band top, and at so high a charge, (+4/+3) may not lie in the gap at all, given the error of the correction for the cell's size.", "These further numbers aren't settled. A state at a charge of +1 isn't counted, since some of the charge is in a band. If it is counted, then by HSE06's own states, at +5, +4, +3, +2 and +1, (+2/+1) lies 0.25 eV inside the conduction band. The energy of so spread an electron depends on the cell. At its one k-point, the perfect crystal's lowest empty level lies 0.99 eV above the conduction-band bottom, and the electron gains up to 0.18 eV by exchange with itself.", "HSE06 often makes so wide a gap too narrow, by a few tenths of an eV or, in the widest, by over 2 eV, so levels may lie further from one edge or both than is given, and one just inside the true gap may be missed.", "At a charge of +4 and +3 it has in effect taken one Zn's site in the first supercell, so the atom without a site is the host's."], "on DD-RSH-CAM": ["Our DFT code then relaxed the perfect cell and five of the defect's structures in DD-RSH-CAM, on the same lattice. The perfect cell's atoms moved by up to 0.02 Å, which gained 0.06 eV, and the defect's structures were given the same moves beforehand. The valence-band top and the gap of 4.49 eV are DD-RSH-CAM's by our DFT code for the crystal's own cell, whose atoms were relaxed likewise, but on a k-mesh and with its symmetry kept. That widened the gap by 0.06 eV. DD-RSH-CAM's share of exact exchange falls from 100% at short range to 24% at long range, which is the inverse of the crystal's electronic permittivity, and is half way between at 0.3 Å.", "The study in r²SCAN has these doubts. At a charge of +5, but for the move of the valence-band top to HSE06's, holes are bound hardly more deeply than in the perfect crystal, if at all, and may lie on the host. So that charge isn't counted. Whether a charge more positive than +4 is stable isn't known, since that turns on an energy that this method can't give. Whether a charge more negative than +1 is stable isn't known, since that turns on an energy that this method can't give. The hybrid started only from its structures, so a level beside a charge of +5 isn't settled here either.", "At each structure's end our DFT code searched for a lower electronic state, with the net spin free. The atoms were held in that search, so it can miss a state that is lower only once they have moved. For the states that count it found none more than 0.03 eV lower.", "With r²SCAN, VASP also relaxed the states that are stable or nearly so in a larger supercell, of 175 atoms whose images lie 12.8 Å apart, and corrected them likewise. That changed their energies by −0.19 eV at +4, −0.09 eV at +3 and −0.19 eV at +2. One more state was run in that cell, but at a charge of +5, not every run there finished and came to rest, so its energy is less sure. DD-RSH-CAM wasn't run in that cell, and its energies at those charges are given the same changes. A still larger cell might move a level by up to as much again, either way. Any other charge takes the change of the nearest one that was repeated.", "As the Fermi level rises through the gap, the defect's charge seems to go from +4 to +3, then +2, then +1, then 0. (+4/+3) lies 0.32 eV above the valence-band top and 4.17 eV below the conduction-band bottom. (+3/+2) lies 2.10 eV above the valence-band top and 2.39 eV below the conduction-band bottom. (+2/+1) isn't settled: at a charge of +1, a further electron may well be held like the one before it, but this method can't show by how much. (+1/0) isn't settled: at a charge of +1, a further electron may well be held like the one before it, but this method can't show by how much. It isn't known whether the defect can turn negative.", "Counting from the valence-band top, the study from r²SCAN's energies, in HSE06's gap of 3.0 eV, has (+5/+4) at 0.03 eV; (+4/+3) at 0.56 eV; (+3/+2) at 1.76 eV; (+2/+1) not settled; (+1/0) not settled. That puts (+5/+4) 2.99 eV, (+4/+3) 2.47 eV and (+3/+2) 1.27 eV below HSE06's conduction-band bottom. Not all of that study's levels are settled.", "At a charge of +3, with four unpaired electrons and 92% of the atoms' spin on one Mn, it has 5 O at 1.85 to 2.06 Å, and one Zn atom has moved 2.2 Å away from it. At a charge of +4, with three unpaired electrons and 93% of the atoms' spin on one Mn, it has 5 O at 1.79 to 1.99 Å, and one Zn atom has moved 2.3 Å away from it. At a charge of +2, with five unpaired electrons and 90% of the atoms' spin on one Mn, it has 6 O at 2.08 to 2.37 Å and 3 Zn at 2.45 Å.", "In DD-RSH-CAM some of the charge is in a band at a charge of +1, so that state is left out.", "The defect's own relaxation in DD-RSH-CAM gained 0.14 eV at +5, 0.12 eV at +4, 0.11 eV at +3 and 0.03 eV at +2.", "At a charge of +3 the defect can capture an electron from the conduction-band bottom, which frees 2.39 eV. The atoms then rearrange, by 24.9 amu^½ Å in mass-weighted distance, and give 1.63 eV to phonons, so the emission peaks at 0.76 eV. Of that relaxation, 0.15 eV is the correction for the cell's size, mostly for the ions' polarisation beyond it. The motion and its forces are only those within the cell. An atom moves by 1.5 Å or more, even to the nearest copy of the final structure. Any error in DD-RSH-CAM's gap passes into these energies. One pair of parabolas doesn't describe so long a move, so the phonons' energy, the Huang–Rhys factor and the barrier can't be trusted. This isn't the light of a transition within Mn's own d or f shells, which wasn't calculated. By these energies so much of what the capture frees goes to phonons that it would hardly give light, so its peak and width are only for information. This hybrid's light, as it's calculated here, wasn't checked against measurement. The guest has a host atom's site at a charge of +3 but not at +2, so the zero-phonon line and any relaxation energy include that rearrangement, which a capture may not bring about.", "Where Mn has a partly filled d or f shell, its levels are less sure, since its starting structures and spins come from semilocal functionals, and a hybrid too can misplace such a shell.", "These further numbers aren't settled. A state at a charge of +1 isn't counted, since some of the charge is in a band. If it is counted, then by DD-RSH-CAM's own states, at +5, +4, +3, +2 and +1, (+2/+1) lies 0.03 eV below the conduction-band bottom. The energy of so spread an electron depends on the cell. At its one k-point, the perfect crystal's lowest empty level lies 1.03 eV above the conduction-band bottom, and the electron gains up to 0.48 eV by exchange with itself.", "In our tests on oxides of Zn, Cd or main-group metals, DD-RSH-CAM's gap was usually wider than the measured one, in nine of them by 0.7 eV on average. So this gap may be too wide, and levels may lie nearer one edge or both than is given.", "At a charge of +4 and +3 it has in effect taken one Zn's site in the first supercell, so the atom without a site is the host's."]}, "run_times": ["HSE06 single point, with a search for lower states, in our DFT code, 2 runs (63 to 64 atoms): 171 to 993 s each on 8 vCPUs (AMD EPYC, Intel Xeon).", "HSE06 relaxation, with a search for lower states, in our DFT code, 2 runs (63 to 64 atoms): 124 to 1,535 s each on 8 vCPUs (AMD EPYC, Intel Xeon).", "HSE06 band edges of the host in our DFT code (7 atoms): 11 s on 16 vCPUs (AMD EPYC).", "HSE06 relaxation of the host's own cell in our DFT code (7 atoms): 36 s on 8 vCPUs (AMD EPYC).", "HSE06 band edges of the host in our DFT code (7 atoms): 19 s on 8 vCPUs (AMD EPYC).", "HSE06 relaxation, with a search for lower states, in our DFT code, 4 runs (64 atoms): 22 to 38 s each on one H100.", "HSE06 relaxation, with a search for lower states, in our DFT code (64 atoms): 40 s on one H200.", "DD-RSH-CAM single point, with a search for lower states, in our DFT code (63 atoms): 296 s on 8 vCPUs (AMD EPYC).", "DD-RSH-CAM relaxation, with a search for lower states, in our DFT code, 2 runs (63 to 64 atoms): 214 to 2,449 s each on 8 vCPUs (AMD EPYC, Intel Xeon).", "DD-RSH-CAM band edges of the host in our DFT code (7 atoms): 19 s on 16 vCPUs (AMD EPYC).", "DD-RSH-CAM relaxation of the host's own cell in our DFT code (7 atoms): 60 s on 8 vCPUs (AMD EPYC).", "DD-RSH-CAM band edges of the host in our DFT code (7 atoms): 63 s on 8 vCPUs (Intel Xeon).", "DD-RSH-CAM relaxation, with a search for lower states, in our DFT code, 5 runs (64 atoms): 36 to 61 s each on one H200.", "DD-RSH-CAM single point, with a search for lower states, in our DFT code (64 atoms): 23 s on one H100.", "HSE06 single point of a reference in our DFT code (29 atoms): 1,838 s on 8 vCPUs (AMD EPYC).", "r²SCAN single point, with a search for lower states, in our DFT code, 5 runs (63 to 64 atoms): 30 to 126 s each on 8 vCPUs (AMD EPYC, Intel Xeon).", "r²SCAN single point of a reference in our DFT code (29 atoms): 104 s on 8 vCPUs (AMD EPYC)."]}